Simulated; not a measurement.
{"formula": "TeO2", "space_group": "P4_12_12", "property": "point defect", "of": {"defect": "Sb on Te's site"}, "method": {"name": "HSE06 supercell at one k-point, with the atoms relaxed from where r²SCAN left them after a search in PBEsol, and corrected for its size, with r²SCAN's changes of energy in a larger supercell of 96 atoms", "program": "VASP 6.6.1, with our DFT code for the band gap and the permittivities, and pydefect 0.10.1 for the correction", "known_error": "Twenty donors' levels were 0.13 eV from measured ones on average, but the eight deeper than 0.1 eV were 0.3 off and the worst 1.2; it binds localised holes less deeply than our study in r²SCAN, by up to 2 eV in the widest gaps; those tests had no larger supercell and no relaxation in the hybrid."}, "notes": ["Charges from +1 to −1 were calculated, in a supercell of 48 atoms whose images lie 9.7 Å apart. There, at one mean-value k-point, away from Γ, VASP relaxed nine defect structures with PBEsol, and then, with r²SCAN, the best at each charge that the defect held. A relaxation stops, often at its first step in the second functional, once it is predicted to gain under 4 meV more in the first or 8 meV in the second, and that gain is counted. One that runs out of steps may have up to 50 meV left. The size correction (after Kumagai and Oba) uses a static permittivity of 20 to 24 by axis.", "Only the nearest neighbours are listed, so longer bonds may be left out.", "The remaining notes are on the crystal's structure and ground state.", "The gap in r²SCAN is typically 20 to 30% too narrow, by our tests."], "caution": "Some of these results are doubtful; see the notes after them.", "values": {"host_band_gap_eV": 4.16, "stable_charges": [1, 0, -1], "transition_levels": [{"charges": "+1/0", "above_valence_band_eV": 1.02, "below_conduction_band_eV": 3.14}, {"charges": "0/-1", "above_valence_band_eV": 1.05, "below_conduction_band_eV": 3.11}], "capture_of_a_carrier": {"charge_before": 0, "captures": "electron", "zero_phonon_line_eV": 3.11, "relaxation_energy_eV": 1.03, "mean_phonon_energy_meV": 69, "huang_rhys_factor": 15.0, "classical_barrier_to_nonradiative_capture_eV": 1.05, "emission_peak_if_radiative_eV": 2.08, "emission_width_at_300_K_eV": 0.67}}, "structure": {"cell": {"a": 4.845, "c": 7.704}, "sites": [["Te", "4a", 0.0299, 0.0299, 0], ["O", "8b", 0.1388, 0.262, 0.184]], "relaxed_in": "r²SCAN", "starting_structure": "a measured one from the Crystallography Open Database"}, "ground_state": {"method": "r²SCAN", "program": "our DFT code", "energy_above_hull_meV_per_atom": 0, "magnetic_order": "none"}, "notes_on_the_results": {"notes": ["VASP then relaxed the perfect cell and four of the defect's structures in HSE06, on the same lattice. The perfect cell's atoms moved by up to 0.02 Å, which gained 0.11 eV, and the defect's structures were given the same moves beforehand. The valence-band top is the perfect cell's highest level, moved by r²SCAN's step from its k-point to the true top, and the gap of 4.2 eV is HSE06's by our DFT code. These values leave out spin–orbit coupling, which narrows the ground state's gap by 0.09 eV.", "With r²SCAN, VASP also relaxed the states that are stable or nearly so in a larger supercell, of 96 atoms whose images lie 12.4 Å apart, and corrected them likewise. That changed their energies by −0.04 eV at +1, +0.05 eV at 0 and +0.02 eV at −1. HSE06 wasn't run in that cell, and its energies at those charges are given the same changes.", "As the Fermi level rises through the gap, the defect's charge goes from +1 to 0, then −1. (+1/0) lies 1.02 eV above the valence-band top and 3.14 eV below the conduction-band bottom. (0/−1) lies 1.05 eV above the valence-band top and 3.11 eV below the conduction-band bottom.", "Counting from the valence-band top, the study from r²SCAN's energies, in the same gap, has (+1/0) unsettled at 0.90 eV; (0/−1) at 1.22 eV. That study's energy at a charge of 0 isn't plain r²SCAN's, whose self-interaction tends to spread a carrier. The trapped hole's energy is taken from its orbital, as calculated in the same structure without that carrier.", "At a charge of −1, it has 4 O at 1.98 to 2.19 Å, where Te had 4 O at 1.88 to 2.11 Å. At a charge of 0, with one unpaired electron and 68% of the atoms' spin on one Sb and two O, it has 4 O at 1.91 to 2.07 Å, where Te had 4 O at 1.88 to 2.11 Å. At a charge of +1, it has 4 O at 1.87 to 1.94 Å, where Te had 4 O at 1.88 to 2.11 Å.", "The defect's own relaxation in HSE06 gained 0.05 eV at +1, 0.01 eV at 0 and 0.01 eV at −1. With self-interaction taken out, the study in r²SCAN traps a hole 1.22 eV from the valence-band top, at a charge of 0. Methods can differ by half an eV or more on such a carrier, even on one structure.", "At a charge of 0 the defect can capture an electron from the conduction-band bottom, which frees 3.11 eV. The atoms then move, by 2.8 amu^½ Å in mass-weighted distance, and give 1.03 eV to phonons, so the emission peaks at 2.08 eV. Of that relaxation, 0.35 eV is the correction for the cell's size, mostly for the ions' polarisation beyond it. The motion and its forces are only those within the cell. By the forces that set off that motion, the phonons' mean energy is 69 meV, and so the Huang–Rhys factor is 15. That makes the band 0.63 eV wide at half its height in the cold, and 0.67 eV at 300 K. The two states' parabolas cross 1.1 eV up, which is the classical barrier to capture without light. Any error in HSE06's gap passes into these energies. Stiff modes rule the phonons' mean energy, so the Huang–Rhys factor is a lower bound. In our one test, HSE06 put the emission of C in GaN 0.6 eV too low.", "The charge 0 is stable by only 0.02 eV, which is within this method's error, so it may not be stable at all. HSE06 often makes so wide a gap too narrow, by a few tenths of an eV or, in the widest, by over 2 eV, so levels may lie further from one edge or both than is given, and one just inside the true gap may be missed.", "Another form of this crystal is 1 meV per atom lower, so this one may be unstable to a distortion that this supercell can't hold."]}, "run_times": {"this_property": ["Our DFT code, r²SCAN single point (12 atoms, 75 k-points): 4 s on 4 vCPUs (AMD EPYC).", "Our DFT code, HSE06 single point with band energies (12 atoms, 32 k-points, bands at 2 k-points): 31 s on 16 vCPUs (Intel Xeon).", "Our DFT code, r²SCAN single point with band energies (12 atoms, 108 k-points, bands at 4 k-points): 9 s on 4 vCPUs (Intel Xeon).", "Our DFT code, r²SCAN DFPT Γ-point phonons, permittivity and Born charges with their ground state (12 atoms, 75 k-points, 75-point k-mesh for the density and further k-points of its own for the field's response): 18 s on 16 vCPUs (AMD EPYC).", "pydefect, finite-size charge corrections, 22 runs: 2 to 4 s each on 4 vCPUs, summing to 51 s.", "Its runs, timed or not, include those on the perfect crystal, and the semilocal search for the defect's structures."]}}